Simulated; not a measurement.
{"formula": "Sr2AgAu4Ga3", "space_group": "P-4m2", "property": "Bader charges", "method": {"name": "r²SCAN, with Bader's analysis of the density", "program": "our DFT code", "known_error": "In our tests on over 100 crystals, our DFT code's and VASP's mean charges of an element differed by 0.01 e in the median, and by about 0.3 e at most, in perchlorates, where our DFT code's match a calculation with all the electrons."}, "notes": ["Sites are numbered by element in the order of the structure's list, and are given only where an element's atoms differ by 0.05 e or more.", "A Bader charge is not an oxidation state: in a salt it's usually smaller, and in an alloy it also counts how the atoms share the space.", "Our own script averages the atoms' charges, and gives any maximum of the density on a bond between two like atoms of a non-metal or metalloid to those atoms.", "Electrons between the atoms, as in an electride, count as an atom's unless the density has a maximum there.", "The values leave out spin–orbit coupling."], "values": {"mean_charges_e": {"Sr": 1.46, "Ag": -0.11, "Au": -0.96, "Ga": 0.34}, "charges_of_unlike_sites_e": {"Au1": -0.87, "Au2": -0.89, "Au3": -1.04, "Ga1": 0.24, "Ga2": 0.39}, "mean_basin_volumes_Å3": {"Sr": 19.1, "Ag": 20.8, "Au": 26.9, "Ga": 17.2}}, "structure": {"cell": {"a": 4.504, "c": 10.763}, "sites": [["Sr", "2g", 0, 0.5, 0.2513], ["Ag", "1a", 0, 0, 0], ["Au", "1c", 0.5, 0.5, 0.5], ["Au", "1d", 0, 0, 0.5], ["Au", "2g", 0, 0.5, 0.8576], ["Ga", "1b", 0.5, 0.5, 0], ["Ga", "2g", 0, 0.5, 0.6216]], "relaxed_in": "r²SCAN", "starting_structure": "a calculated one from the Alexandria database"}, "ground_state": {"method": "r²SCAN", "program": "our DFT code", "energy_above_hull_meV_per_atom": 23, "magnetic_order": "none"}, "run_times": {"this_property": ["Our DFT code, r²SCAN single point with Bader charges (10 atoms, 384 k-points): 56 s on 4 vCPUs (Intel Xeon)."]}}